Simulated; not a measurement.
{"formula": "V2Ru3Si2", "space_group": "R3m", "property": "Mössbauer parameters", "of": {"nucleus": "99Ru"}, "method": {"name": "r²SCAN", "program": "dft", "known_error": "In our tests its isomer shifts missed 11 measured ones by 0.06 mm/s on average, of a range of 1.9."}, "notes": ["The parameters are for atoms at rest. Velocities are for the γ ray of 89.4 keV. The coupling is eQVzz, for the excited level's tabulated quadrupole moment Q of +231 mb (Stone, IAEA, INDC(NDS)-0833, 2021). A site's number counts its element's sites in the structure's order.", "The isomer shift is against Ru metal, from the density at the nucleus by a straight line that is fitted to the measured shifts of 11 sites. Four of those are complex ions, which we calculated in salts of our own choice. We haven't compared this nucleus's calculated couplings with measured ones."], "caution": "The crystal's structure or ground state is in some doubt; see the notes after the results.", "values": {"sites": {"Ru1": {"isomer_shift_mm_per_s": -0.04, "quadrupole_coupling_mm_per_s": 0.19, "Vzz_1e21_V_per_m2": 2.5, "asymmetry": 0, "Vzz_axis": "along c (along its bonds to Si and V)"}, "Ru2": {"isomer_shift_mm_per_s": -0.09, "quadrupole_coupling_mm_per_s": 0.02, "Vzz_1e21_V_per_m2": 0.2, "asymmetry": 0, "Vzz_axis": "along c (along its bonds to Si and V)"}, "Ru3": {"isomer_shift_mm_per_s": -0.32, "quadrupole_coupling_mm_per_s": -0.11, "Vzz_1e21_V_per_m2": -1.38, "asymmetry": 0, "Vzz_axis": "along c (along its bonds to Si and V)"}}, "mean_isomer_shift_mm_per_s": -0.15}, "structure": {"cell": {"a": 4.103, "c": 19.985}, "sites": [["V", "3a", 0, 0, 0], ["V", "3a", 0, 0, 0.4884], ["Ru", "3a", 0, 0, 0.1198], ["Ru", "3a", 0, 0, 0.6185], ["Ru", "3a", 0, 0, 0.8696], ["Si", "3a", 0, 0, 0.2515], ["Si", "3a", 0, 0, 0.74]], "relaxed_in": "r²SCAN", "starting_structure": "a calculated one from the Open Quantum Materials Database"}, "ground_state": {"method": "r²SCAN", "program": "dft", "energy_above_hull_meV_per_atom": 49, "magnetic_order": "none"}, "notes_on_the_results": {"notes": ["By Löwdin's projections, Ru1's d orbitals hold 7.45 electrons, and dxy + dx²−y² − (dxz + dyz)/2 − dz² is +0.03, with z along the axis of Vzz; Ru2's d orbitals hold 7.48 electrons, and dxy + dx²−y² − (dxz + dyz)/2 − dz² is +0.02, with z along the axis of Vzz; Ru3's d orbitals hold 7.47 electrons, and dxy + dx²−y² − (dxz + dyz)/2 − dz² is −0.05, with z along the axis of Vzz. These counts move charge from anions to cations, so they compare only between sites with like neighbours, and to about 0.03 electron. A positive imbalance makes Vzz more positive, but uneven p orbitals, which aren't counted, often outweigh it.", "The remaining notes are on the crystal's structure and ground state.", "The ground state's bands, in r²SCAN, touch or overlap only slightly, and that functional can close a real gap."]}, "run_times": {"this_property": ["r²SCAN single point with electric field gradients (7 atoms, 4,000 k-points): 24 s on 16 vCPUs (AMD EPYC).", "r²SCAN single point with electric field gradients (7 atoms, 2,048 k-points): 45 s on 4 vCPUs (AMD EPYC).", "r²SCAN single point (7 atoms, 864 k-points): 26 s on 4 vCPUs (AMD EPYC).", "Together these used 11 vCPU-minutes."]}}